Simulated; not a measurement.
{"formula": "MgCd3Cl8", "space_group": "R-3m", "property": "one free layer's structure and bands, and the energy to peel it off the crystal", "method": {"name": "r²SCAN+rVV10, with HSE06 for the gap that is marked so", "program": "dft", "known_error": "In our tests its exfoliation energies lay within the wide scatter of measurements for three crystals and 35% under the one measurement for a fourth, the gaps of 11 monolayers were on average a fifth narrower than tunnelling spectra give on a substrate (which itself narrows them), and the ionisation energies of three dichalcogenides were within 0.15 eV of the usual values on a substrate, so that with the narrow gaps their affinities came out 0.4 to 0.6 eV too large, while wide-gap BN's ionisation energy was 1.5 eV too small. Those tests were all without HSE06."}, "notes": ["The layer's values leave out spin–orbit coupling.", "The shortest contact between the crystal's layers is Cl–Cl.", "The layer was relaxed with about 14 Å of vacuum between its images, keeping its symmetry, and wasn't tested for distortions or unstable vibrations. Its cell is converged to about 0.3% by its stress, with any steps made between relaxations in fixed cells.", "The space group and the ground state are the bulk crystal's, as are the sizes of the errors in the later notes, though their warnings about the method hold for the layer too.", "The remaining notes are on the crystal's structure and ground state.", "The gap of a halide in r²SCAN+rVV10 is typically 25 to 35% too narrow, by our tests."], "caution": "Some of these results are doubtful; see the notes after them.", "values": {"exfoliation_energy_meV_per_Å2": 11.8, "exfoliation_energy_meV_per_atom": 49, "layer_band_gap_eV": 4.82, "layer_gap_is_direct": true, "layer_valence_top_at": "Γ", "layer_conduction_bottom_at": "Γ", "layer_band_gap_hse06_eV": 5.58, "layer_ionisation_energy_eV": 8.34, "layer_electron_affinity_eV": 3.51, "layer_magnetic_order": "none", "layer_thickness_between_outermost_nuclei_Å": 2.92, "layer_strain_when_freed_percent": -0.2, "layer_spacing_in_the_crystal_Å": 5.83, "shortest_contact_between_layers_Å": 3.64}, "structure": {"free_layer": {"layer_group_in_its_standard_setting": "p-3m1", "cell": {"a": 7.553, "b": 7.553, "gamma": 120.0}, "columns": ["element", "x", "y", "height_Å"], "atoms": [["Mg", 0.0, 0.0, 0.0], ["Cd", 0.0, 0.5, 0.0], ["Cd", 0.5, 0.0, 0.0], ["Cd", 0.5, 0.5, 0.0], ["Cl", 0.3333, 0.6667, -1.461], ["Cl", 0.3199, 0.16, -1.417], ["Cl", 0.84, 0.16, -1.417], ["Cl", 0.84, 0.6801, -1.417], ["Cl", 0.16, 0.3199, 1.417], ["Cl", 0.16, 0.84, 1.417], ["Cl", 0.6801, 0.84, 1.417], ["Cl", 0.6667, 0.3333, 1.461]], "relaxed_in": "r²SCAN+rVV10"}, "bulk_crystal": {"cell": {"a": 7.57, "c": 17.491}, "sites": [["Mg", "3a", 0, 0, 0], ["Cd", "9e", 0.5, 0, 0], ["Cl", "6c", 0, 0, 0.251], ["Cl", "18h", 0.16, 0.84, 0.0807]], "relaxed_in": "r²SCAN+rVV10", "starting_structure": "a calculated one from the Alexandria database"}}, "ground_state": {"method": "r²SCAN+rVV10", "program": "dft", "energy_above_hull_meV_per_atom": 7, "magnetic_order": "none"}, "notes_on_the_results": {"notes": ["Where the edges lie is less sure than the gap, since other valleys may come close.", "In HSE06, by the DFT code, at the same positions and without spin–orbit coupling, the layer's gap is 5.58 eV, direct or nearly so. The crystal's gap in HSE06 is 5.11 eV.", "The remaining notes are on the crystal's structure and ground state.", "The crystal's relaxation began in space group C2/m with 12 atoms in the primitive cell, and ended within 0.03 Å of the higher symmetry of space group R-3m."]}, "run_times": {"this_property": ["r²SCAN+rVV10 single point, 8 runs (12 atoms): from 8 s (45 k-points) to 19 s (9 k-points, cell with vacuum) on 4 vCPUs, summing to 98 s.", "r²SCAN+rVV10 relaxation in a fixed cell, 3 runs (12 atoms, 9 k-points, cell with vacuum): from 11 s (3 steps) to 22 s (4 steps) on 4 vCPUs (Intel Xeon), summing to 52 s.", "r²SCAN+rVV10 single point with band energies (12 atoms, 9 k-points, bands at 14 k-points, cell with vacuum): 6 s on 16 vCPUs (AMD EPYC).", "r²SCAN+rVV10 single point with band energies (12 atoms, 9 k-points, bands at 6 k-points, cell with vacuum): 23 s on 4 vCPUs (Intel Xeon).", "HSE06 single point with band energies, 2 runs (12 atoms, bands at 1 k-point): 9 s (3×3×3 k-mesh) and 11 s (9 k-points, cell with vacuum) on 16 vCPUs (AMD EPYC).", "Together these used 18 vCPU-minutes."]}}